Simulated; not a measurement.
{"material": "amorphous SiO₂/largely crystalline HfO₂ with an oxide layer of 75% Lu and 25% Ca", "family": "dipole layers between amorphous silica and largely crystalline hafnia", "design": {"dopant": "Ca", "codopant": "Lu", "share": 75}, "added_cations_1e14_per_cm2": {"Ca": 1.81, "Lu": 5.44}, "method": "Learned potentials made this structure. NEP89 quenched the two films, and PET-MAD relaxed them, and then, with every mass set to 25 u, melted the middle of the stack at 5000 K, held it at 3200 K for 4.5 ps, cooled it to 1400 K in 9 ps and then to 100 K, and relaxed it. r²SCAN at 500 eV (PAW, Γ point, dipole correction) then relaxed it for up to 12 steps, towards 0.12 eV/Å. Atoms tagged 0 stayed where the potentials put them, and those tagged 2 moved as one body. The undoped stacks' and crystalline oxides' values were calculated beforehand in the DFT code, with the same PAW files. A threshold shift is the vacuum step of a blank, which is the same stack with a layer of HfO₂, less this stack's.", "check_against_measurements": "This method missed its check: for six elements, differences between mean shifts were 0.32 V off, where 0.25 was allowed and predicting no change gives 0.44. That supports a large change's direction, and not its size. The other quantities are unchecked. No measured shift was compared for Ca. No measured shift was compared for Lu.", "limits": "There is no silicon channel, gate metal or fixed charge, and the layer was put at the interface by hand. The potentials have no explicit long-range electrostatics. PET-MAD's energies favour large dipoles more than r²SCAN's do, so it probably exaggerates differences between layers. The slab's free faces can set its gap. The melt's height is fixed by an assumed volume for each oxide, which the added thickness mostly repeats.", "note": "This is one small glass. Its step scatters from glass to glass by 0.6 to 1.2 V, depending on the layer, so only the mean of many is a prediction. A state's shares are as the DFT code divides it among the atoms, and another division would give other shares.", "zero_of_the_shifts": "The blank only adds HfO₂ to HfO₂, which should shift nothing, yet its vacuum step lies 0.26 ± 0.05 V from that of the stack with no layer, for an unknown cause. So the zero of these shifts is unsure by about that much, and those from the blank were mostly more negative than the measured ones.", "threshold_shift_of_all_cells_V": {"mean": -0.442, "standard_error": 0.078, "cells": 128, "mean_from_the_stack_with_no_layer": -0.178}, "r2SCAN": {"vacuum_step_hafnia_less_silica_eV": -1.692, "slab_gap_eV": 4.262, "highest_filled_state_shares": {"O": 0.9, "Si": 0.01, "Hf": 0.01, "Lu": 0.07, "Ca": 0.0}, "lowest_empty_state_shares": {"O": 0.45, "Si": 0.01, "Hf": 0.52, "Lu": 0.01, "Ca": 0.01}, "threshold_shift_V": -0.203, "largest_force_left_eV_per_angstrom": 0.1, "dopants": {"Ca": {"effective_coordination_number": 4.74, "oxygen_bond_angstrom": 2.358, "share_of_its_oxygens_on_Si": 0.73, "share_of_its_oxygens_on_Hf": 0.36}, "Lu": {"effective_coordination_number": 5.18, "oxygen_bond_angstrom": 2.188, "share_of_its_oxygens_on_Si": 0.5, "share_of_its_oxygens_on_Hf": 0.54}}, "Si_O_Si_bridges": 41, "oxygens_on_one_Si": 14, "O_O_bonds": 0}, "structure_from_the_learned_potentials": {"cell_angstrom": [10.5, 10.5, 29.0], "elements": "O O O O Si Si O Si Si Si Si O O Si O O O O Si O O O Si O O O Si Si O Si Si Si Si O O O O Si O O O Si O Si O O O O Si O O O O O O Si Si O Si O O O O O Si O O O O Si O O Hf O O O O O O O O O O O O O O Hf O Hf O Hf O O Hf O O O O O Hf Hf O Hf O O O O O Hf O Hf Hf Hf O Hf O Hf O Hf O O O O O O Hf Hf Hf O Hf O O O Hf Hf Hf O O O O Hf Hf O O Lu Lu Lu O O Ca O O O O O Lu O Ca Lu O O Lu", "tags": "1110011010111111010010010010010001010111011110111000001101001110101001011121111211222112221122121211212122222221122212121212111222121121211211121111111111111111111", "positions_angstrom": [[1.573, 2.95, 10.125], [4.114, 10.174, 14.161], [6.759, 10.27, 13.083], [1.158, 9.436, 7.282], [10.282, 9.322, 8.088], [7.214, 6.328, 12.236], [2.789, 1.816, 12.176], [3.871, 9.848, 6.596], [3.114, 9.101, 14.843], [7.702, 5.45, 6.548], [3.831, 0.171, 9.5], [4.096, 6.588, 11.037], [1.61, 5.421, 11.077], [0.438, 9.169, 13.688], [7.999, 2.283, 12.697], [9.788, 4.183, 12.052], [6.388, 6.367, 6.348], [0.216, 1.129, 11.356], [8.786, 3.986, 8.941], [4.925, 8.612, 6.426], [10.228, 4.637, 9.257], [4.45, 1.598, 8.918], [5.206, 7.167, 7.109], [3.993, 4.071, 11.763], [5.641, 7.363, 8.674], [8.546, 9.056, 5.508], [4.207, 6.798, 16.402], [4.771, 2.083, 7.404], [7.656, 3.997, 5.813], [1.219, 4.464, 9.792], [1.164, 9.407, 5.67], [3.706, 4.853, 8.004], [9.131, 0.048, 5.911], [4.856, 4.939, 9.164], [3.899, 6.18, 7.069], [8.03, 3.512, 10.293], [9.299, 10.493, 7.541], [8.29, 3.694, 11.92], [5.553, 1.808, 12.019], [3.617, 7.589, 17.816], [9.624, 7.906, 7.628], [9.744, 10.358, 11.046], [4.055, 2.888, 14.134], [4.193, 2.624, 12.54], [4.679, 9.901, 10.622], [0.422, 7.996, 5.262], [2.329, 0.445, 10.056], [7.195, 4.726, 12.59], [5.329, 6.316, 9.895], [3.931, 3.467, 7.173], [6.352, 2.299, 7.272], [4.395, 0.877, 6.361], [0.125, 0.099, 5.204], [2.744, 9.601, 5.411], [8.166, 0.341, 11.062], [1.718, 1.597, 10.973], [9.46, 7.758, 5.992], [10.092, 9.314, 12.28], [7.792, 2.586, 6.618], [8.871, 6.288, 5.772], [6.712, 6.344, 10.685], [8.717, 6.824, 12.517], [6.264, 7.425, 13.005], [8.246, 1.367, 5.629], [7.081, 1.067, 12.17], [8.867, 2.793, 7.83], [2.043, 8.828, 13.607], [2.251, 5.004, 8.703], [7.91, 5.144, 8.153], [3.138, 5.458, 11.816], [3.472, 9.816, 8.184], [10.211, 9.553, 9.7], [1.892, 2.488, 18.336], [8.503, 2.527, 16.348], [1.523, 9.488, 23.793], [5.734, 2.775, 19.28], [2.464, 9.658, 16.2], [8.358, 6.038, 16.122], [3.307, 2.434, 20.157], [6.766, 5.989, 23.795], [6.141, 8.012, 18.085], [0.216, 4.385, 14.601], [1.838, 7.737, 21.976], [9.581, 9.492, 23.743], [9.578, 5.997, 23.75], [8.537, 9.47, 20.122], [2.103, 2.559, 16.302], [5.618, 0.74, 23.364], [4.368, 4.247, 21.783], [8.21, 5.993, 22.273], [8.717, 0.728, 18.269], [4.741, 7.779, 19.631], [4.368, 0.74, 21.778], [7.094, 4.242, 21.98], [7.494, 2.367, 18.225], [7.093, 0.741, 21.979], [5.819, 9.629, 19.888], [4.324, 6.0, 23.741], [8.51, 6.013, 20.176], [0.114, 3.629, 17.91], [5.622, 4.241, 23.367], [4.754, 0.874, 19.58], [7.092, 7.741, 21.982], [4.414, 4.316, 19.731], [1.841, 0.74, 21.976], [9.62, 0.741, 21.789], [9.58, 2.491, 23.744], [6.767, 9.491, 23.796], [1.839, 4.244, 21.97], [2.956, 9.489, 22.259], [4.325, 9.492, 23.732], [10.059, 0.71, 19.792], [2.063, 9.583, 18.3], [0.376, 0.739, 23.37], [9.619, 4.244, 21.79], [5.618, 7.74, 23.368], [3.359, 0.846, 18.134], [0.376, 4.24, 23.371], [5.735, 5.835, 19.375], [0.373, 7.738, 23.374], [0.477, 5.899, 19.719], [1.522, 5.986, 23.794], [5.608, 6.039, 16.563], [1.523, 2.493, 23.787], [0.38, 5.836, 16.753], [3.039, 4.168, 18.318], [7.38, 9.549, 18.399], [2.959, 5.991, 22.262], [8.208, 9.491, 22.272], [4.325, 2.492, 23.732], [9.692, 4.285, 19.687], [6.767, 2.491, 23.791], [3.294, 9.359, 19.931], [0.742, 0.638, 17.94], [8.21, 2.491, 22.27], [9.969, 7.689, 19.761], [2.957, 2.492, 22.257], [8.442, 2.503, 20.067], [8.102, 4.367, 18.177], [9.621, 7.738, 21.79], [8.638, 7.697, 18.231], [9.579, 4.395, 16.26], [7.145, 6.217, 17.874], [4.368, 7.74, 21.78], [0.634, 9.513, 19.948], [5.043, 9.143, 12.509], [2.388, 4.182, 14.947], [9.858, 7.632, 16.428], [3.3, 6.122, 20.131], [10.322, 7.79, 14.327], [3.831, 1.25, 15.808], [8.435, 9.464, 16.303], [0.085, 10.432, 14.581], [4.114, 7.845, 15.153], [0.815, 8.015, 18.011], [2.528, 5.71, 13.284], [9.687, 0.73, 16.276], [6.19, 0.734, 17.905], [8.03, 8.584, 13.955], [1.949, 6.036, 18.156], [3.028, 5.732, 16.18], [0.569, 2.443, 19.981], [0.121, 5.811, 12.959]]}, "structure_after_r2SCAN": {"cell_angstrom": [10.5, 10.5, 29.0], "elements": "O O O O Si Si O Si Si Si Si O O Si O O O O Si O O O Si O O O Si Si O Si Si Si Si O O O O Si O O O Si O Si O O O O Si O O O O O O Si Si O Si O O O O O Si O O O O Si O O Hf O O O O O O O O O O O O O O Hf O Hf O Hf O O Hf O O O O O Hf Hf O Hf O O O O O Hf O Hf Hf Hf O Hf O Hf O Hf O O O O O O Hf Hf Hf O Hf O O O Hf Hf Hf O O O O Hf Hf O O Lu Lu Lu O O Ca O O O O O Lu O Ca Lu O O Lu", "tags": "1110011010111111010010010010010001010111011110111000001101001110101001011121111211222112221122121211212122222221122212121212111222121121211211121111111111111111111", "positions_angstrom": [[1.664, 2.905, 10.056], [4.313, 10.386, 14.056], [6.91, 10.255, 13.01], [1.158, 9.436, 7.282], [10.282, 9.322, 8.088], [7.334, 6.318, 12.188], [2.88, 1.915, 12.186], [3.871, 9.848, 6.596], [3.325, 9.322, 14.748], [7.702, 5.45, 6.548], [3.905, 0.145, 9.498], [4.163, 6.616, 10.986], [1.687, 5.35, 11.091], [0.645, 9.268, 13.594], [8.072, 2.277, 12.71], [9.868, 4.166, 12.091], [6.388, 6.367, 6.348], [0.311, 1.17, 11.354], [8.786, 3.986, 8.941], [4.925, 8.612, 6.426], [10.25, 4.596, 9.276], [4.45, 1.598, 8.918], [5.206, 7.167, 7.109], [4.119, 4.105, 11.683], [5.641, 7.363, 8.674], [8.546, 9.056, 5.508], [4.646, 7.045, 16.254], [4.771, 2.083, 7.404], [7.656, 3.997, 5.813], [1.25, 4.418, 9.791], [1.164, 9.407, 5.67], [3.706, 4.853, 8.004], [9.131, 0.048, 5.911], [4.887, 4.93, 9.137], [3.899, 6.18, 7.069], [8.07, 3.515, 10.314], [9.299, 10.493, 7.541], [8.369, 3.686, 11.936], [5.656, 1.812, 11.936], [4.125, 7.8, 17.709], [9.624, 7.906, 7.628], [9.831, 10.417, 11.013], [4.299, 3.005, 14.056], [4.33, 2.667, 12.474], [4.837, 9.879, 10.555], [0.422, 7.996, 5.262], [2.447, 0.386, 10.173], [7.288, 4.735, 12.599], [5.391, 6.296, 9.871], [3.931, 3.467, 7.173], [6.352, 2.299, 7.272], [4.395, 0.877, 6.361], [0.125, 0.099, 5.204], [2.744, 9.601, 5.411], [8.263, 0.407, 10.985], [1.826, 1.606, 10.986], [9.46, 7.758, 5.992], [10.176, 9.389, 12.265], [7.792, 2.586, 6.618], [8.871, 6.288, 5.772], [6.783, 6.296, 10.652], [8.852, 6.808, 12.437], [6.428, 7.434, 12.962], [8.246, 1.367, 5.629], [7.177, 1.074, 12.11], [8.867, 2.793, 7.83], [2.265, 8.98, 13.515], [2.251, 5.004, 8.703], [7.91, 5.144, 8.153], [3.246, 5.474, 11.765], [3.472, 9.816, 8.184], [10.279, 9.571, 9.694], [2.435, 2.69, 18.331], [8.997, 2.731, 16.359], [2.16, 9.702, 23.789], [6.274, 3.004, 19.236], [2.74, 9.838, 16.145], [8.862, 6.254, 16.019], [3.896, 2.622, 20.144], [7.403, 6.204, 23.792], [6.666, 8.25, 18.053], [0.548, 4.426, 14.577], [2.475, 7.952, 21.972], [10.218, 9.707, 23.739], [10.215, 6.211, 23.746], [9.136, 9.659, 20.102], [2.568, 2.73, 16.302], [6.256, 0.954, 23.36], [5.005, 4.461, 21.779], [8.847, 6.207, 22.27], [9.252, 0.963, 18.287], [5.284, 7.991, 19.58], [5.005, 0.954, 21.774], [7.731, 4.456, 21.976], [8.039, 2.606, 18.243], [7.73, 0.955, 21.976], [6.384, 9.827, 19.891], [4.961, 6.214, 23.737], [9.123, 6.219, 20.219], [0.652, 3.857, 17.917], [6.259, 4.456, 23.363], [5.308, 1.059, 19.538], [7.729, 7.956, 21.978], [4.96, 4.52, 19.713], [2.478, 0.954, 21.972], [10.257, 0.955, 21.786], [10.217, 2.705, 23.74], [7.404, 9.706, 23.792], [2.476, 4.458, 21.966], [3.593, 9.703, 22.256], [4.962, 9.706, 23.729], [10.625, 0.923, 19.779], [2.566, 9.777, 18.291], [1.013, 0.954, 23.367], [10.256, 4.458, 21.787], [6.255, 7.955, 23.364], [3.892, 1.021, 18.089], [1.013, 4.454, 23.367], [6.256, 6.007, 19.2], [1.01, 7.952, 23.37], [1.058, 6.103, 19.679], [2.159, 6.2, 23.79], [6.136, 6.462, 16.302], [2.16, 2.707, 23.783], [0.933, 6.036, 16.626], [3.568, 4.368, 18.318], [7.944, 9.758, 18.394], [3.596, 6.205, 22.258], [8.845, 9.706, 22.268], [4.962, 2.706, 23.728], [10.253, 4.521, 19.688], [7.404, 2.705, 23.787], [3.872, 9.553, 19.881], [1.266, 0.851, 17.937], [8.847, 2.705, 22.266], [10.508, 7.873, 19.735], [3.594, 2.707, 22.254], [9.019, 2.743, 20.068], [8.641, 4.635, 18.145], [10.258, 7.952, 21.786], [9.147, 7.822, 18.217], [10.05, 4.6, 16.294], [7.602, 6.462, 17.697], [5.005, 7.954, 21.776], [1.223, 9.731, 19.935], [5.171, 9.134, 12.462], [2.727, 4.351, 14.927], [10.359, 7.847, 16.39], [3.897, 6.349, 20.114], [10.564, 7.872, 14.224], [4.277, 1.423, 15.741], [8.935, 9.672, 16.398], [0.374, 10.522, 14.524], [4.346, 8.06, 14.998], [1.315, 8.204, 18.002], [2.707, 5.808, 13.236], [10.194, 0.938, 16.27], [6.744, 0.946, 17.928], [8.248, 8.546, 13.873], [2.481, 6.228, 18.085], [3.587, 5.847, 16.127], [1.153, 2.643, 19.981], [0.27, 5.804, 12.934]]}, "run_times": ["melt and quench of 2 cells with the learned potential PET-MAD, 64 runs (163 atoms): 2,431 to 6,362 s each on 4 vCPUs (AMD EPYC, Intel Xeon).", "r²SCAN relaxation, 128 runs (163 atoms): 152 to 1,458 s each on 16 vCPUs (AMD EPYC, Intel Xeon).", "HSE06 single point, 4 runs (163 atoms): 861 to 1,273 s each on 16 vCPUs (AMD EPYC, Intel Xeon)."]}